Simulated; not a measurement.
{"formula": "CaC2", "space_group": "C2/m", "property": "shifts of the vibrations at Γ with pressure", "method": {"name": "harmonic modes at Γ, from force constants by perturbation theory in r²SCAN, in cells with 2% less and more volume, with the shape and atoms relaxed", "program": "The DFT code, with our own scripts for the modes and their slopes", "known_error": "In our tests on 14 insulators without moments, half of 62 measured slopes, all under 10 cm⁻¹ per GPa, were met within 0.4, and nine in ten within 1.1."}, "notes": ["A Grüneisen parameter is −d ln ν/d ln V, and a slope is that times the frequency over the bulk modulus, both at zero pressure and 0 K.", "In our tests, two codes' Grüneisen parameters differed by up to 0.15 for lines above 170 cm⁻¹, and mostly by up to 0.4 for those from 90 to 150, and none under 90 was compared. For a line near 90 cm⁻¹ that pressure softens fast, they were −5.9 and −4.4.", "Polar modes are taken at their transverse frequencies.", "The cell's angles change too, so the axes' changes needn't add up to the volume's.", "The remaining notes are on the crystal's structure and ground state.", "The gap in r²SCAN is typically 20 to 30% too narrow, by our tests."], "values": {"highest_mode_slope_cm-1_per_GPa": 4.8, "highest_mode_gruneisen_parameter": 0.15, "least_gruneisen_parameter_of_modes_from_50_cm-1": 0.11, "modes": [{"frequency_cm-1": 95, "symmetry": "Bg", "allowed_in": "Raman", "gruneisen_parameter": 1.1, "slope_cm-1_per_GPa": 1.8, "kinetic_energy_and_motion": "Ca 65%, C 35%"}, {"frequency_cm-1": 171, "symmetry": "Ag", "allowed_in": "Raman", "gruneisen_parameter": 1.63, "slope_cm-1_per_GPa": 4.7, "kinetic_energy_and_motion": "Ca 95%"}, {"frequency_cm-1": 204, "symmetry": "Ag", "allowed_in": "Raman", "gruneisen_parameter": 1.94, "slope_cm-1_per_GPa": 6.7, "kinetic_energy_and_motion": "Ca 66%, C 34%"}, {"frequency_cm-1": 238, "symmetry": "Bg", "allowed_in": "Raman", "gruneisen_parameter": 2.44, "slope_cm-1_per_GPa": 9.8, "kinetic_energy_and_motion": "C 70%, Ca 30%; turns C₂ groups"}, {"frequency_cm-1": 238, "symmetry": "Au", "allowed_in": "infrared", "gruneisen_parameter": 2.04, "slope_cm-1_per_GPa": 8.2, "kinetic_energy_and_motion": "C 90%; shifts C₂ groups"}, {"frequency_cm-1": 242, "symmetry": "Bu", "allowed_in": "infrared", "gruneisen_parameter": 1.91, "slope_cm-1_per_GPa": 7.8, "kinetic_energy_and_motion": "C 95%; shifts C₂ groups"}, {"frequency_cm-1": 252, "symmetry": "Bu", "allowed_in": "infrared", "gruneisen_parameter": 2.12, "slope_cm-1_per_GPa": 9.1, "kinetic_energy_and_motion": "C 63%, Ca 37%; shifts C₂ groups"}, {"frequency_cm-1": 264, "symmetry": "Au", "allowed_in": "infrared", "gruneisen_parameter": 1.9, "slope_cm-1_per_GPa": 8.5, "kinetic_energy_and_motion": "C 73%, Ca 27%; shifts C₂ groups"}, {"frequency_cm-1": 272, "symmetry": "Bg", "allowed_in": "Raman", "gruneisen_parameter": 1.3, "slope_cm-1_per_GPa": 6.0, "kinetic_energy_and_motion": "C 95%; turns C₂ groups"}, {"frequency_cm-1": 298, "symmetry": "Bu", "allowed_in": "infrared", "gruneisen_parameter": 1.64, "slope_cm-1_per_GPa": 8.3, "kinetic_energy_and_motion": "C 68%, Ca 32%; shifts C₂ groups"}, {"frequency_cm-1": 315, "symmetry": "Ag", "allowed_in": "Raman", "gruneisen_parameter": 1.16, "slope_cm-1_per_GPa": 6.2, "kinetic_energy_and_motion": "C 96%; turns C₂ groups"}, {"frequency_cm-1": 332, "symmetry": "Bu", "allowed_in": "infrared", "gruneisen_parameter": 1.01, "slope_cm-1_per_GPa": 5.7, "kinetic_energy_and_motion": "C 99%; shifts C₂ groups"}, {"frequency_cm-1": 350, "symmetry": "Ag", "allowed_in": "Raman", "gruneisen_parameter": 0.7, "slope_cm-1_per_GPa": 4.1, "kinetic_energy_and_motion": "C 66%, Ca 34%; turns C₂ groups"}, {"frequency_cm-1": 1921, "symmetry": "Ag", "allowed_in": "Raman", "gruneisen_parameter": 0.11, "slope_cm-1_per_GPa": 3.6, "kinetic_energy_and_motion": "C 100%; stretches C–C"}, {"frequency_cm-1": 1930, "symmetry": "Ag", "allowed_in": "Raman", "gruneisen_parameter": 0.15, "slope_cm-1_per_GPa": 4.8, "kinetic_energy_and_motion": "C 100%; stretches C–C"}], "bulk_modulus_GPa": 59, "percent_change_of_axes_for_1_percent_of_volume": {"a": 0.28, "b": 0.4, "c": 0.32}}, "measured": ["Measured on CaC2 (CaC2-I, tetragonal, I4/mmm): bulk modulus 62 GPa (powder, in situ high-pressure XRD)."], "structure": {"cell": {"a": 7.172, "b": 3.824, "c": 7.393, "beta": 107.03}, "sites": [["Ca", "4i", 0.2033, 0, 0.2465], ["C", "4i", 0.0792, 0, 0.5641], ["C", "4i", 0.4516, 0, 0.058]], "relaxed_in": "r²SCAN", "starting_structure": "a calculated one from the Materials Project"}, "ground_state": {"method": "r²SCAN", "program": "dft", "energy_above_hull_meV_per_atom": 90, "magnetic_order": "none"}, "notes_on_the_results": {"notes": ["A separate calculation of its harmonic spectrum, by frozen waves, found no imaginary mode at its own wavevectors."]}, "run_times": {"this_property": ["r²SCAN relaxation in a fixed cell, 7 runs (6 atoms, 400 k-points): from 5 s (3 steps) to 10 s (5 steps) on 16 vCPUs (AMD EPYC), summing to 56 s.", "r²SCAN DFPT Γ-point phonons with their ground state, 3 runs (6 atoms, 100 k-points): 9 to 11 s each on 16 vCPUs (Intel Xeon), summing to 30 s.", "Together these used 23 vCPU-minutes."]}}